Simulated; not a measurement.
{"what": "the Ge 2p and O 1s XPS lines at a defect", "defect": "a dangling bond on Ge, backed by two O and one Ge", "place": "1.2 Å into the amorphous GeO₂ from interface 1, Ge(001) under GeO₂", "stack": "GeO₂ on Ge(001) (model 2)", "series": ["XPS lines: the dangling bonds of one stack, in a stack of GeO₂ on Ge(001) (model 2)"], "model": "The clean cell has 192 atoms and is 11.4 × 11.4 Å in the plane. It repeats 18 Å of Ge and 10 Å of amorphous GeO₂, with no vacuum. In the plane the Ge has r²SCAN's lattice constant (a = 5.677 Å). The film is one small, fully bonded network of about 3.7 g/cm³, which stands in for the glass. The channel's atoms with one, two and three bonds to O number 3, 6 and 1 at interface 1, and 3, 3 and 4 at interface 2. The cell is one of 48 networks that were annealed by switching bonds under a model of springs, with four H atoms on chosen sorts of site. The learned potential PET-MAD relaxed the lowest, and r²SCAN chose among eight for a low energy, a clean gap, a small field in the channel and a usual density. The cell was aged until 47 anneals and pushes with PET-MAD proposed nothing that r²SCAN put 0.01 eV lower. r²SCAN then relaxed its atoms and its period. A real interface has many local structures, and this is only one.", "method": "XPS binding energies by ΔSCF in VASP 6.6.1, with plane waves to 420 eV and PAW potentials, in the screened hybrid HSE06, the meta-GGA r²SCAN and the GGA PBEsol, each self-consistent. A binding energy is the total energy with one core electron taken from one atom, less the ground state's, with the atoms held. The valence electrons relax about the hole. The hole is spherical and has no spin, and the other core electrons are frozen, so there are no multiplets, spin–orbit splittings, satellites or widths. The structures were relaxed beforehand in our DFT code's HSE06. The runs have the one k-point (¼, ¼, ¼). The electron leaves the cell, and the hole's periodic images are removed by this study's own solution of Komsa and Pasquarello's model, with the layers' calculated optical permittivities. That leaves a lone hole at its nearest interface, with the thick layer on each side going on for ever, and with any layer of under 8.5 Å between them as it is. No layer has free carriers. The defect has the lowest form that a search found near its site, from starts that were built by rule or proposed by learned potentials. It's named as it was built, and its bonds show what it became. Only a few of the added and near atoms have a hole. Most near ones were picked for a bond to an added atom or for the largest change of their potential in our DFT code, so they aren't typical. Each charge has the spin that a search for lower electronic states found in our DFT code, and keeps it with the hole. Of the charges that stayed at the defect, those given are up to three that HSE06 has lowest as the Fermi level crosses the gap of Ge, with the one at its top, and the neutral one of a bare O vacancy. None under −4 was tried, and those over +4 only for some impurities and added protons. The defect's own images are removed by that model too, with static permittivities, and its cell is lined up with the clean stack at the far atoms. The PAW files are Ge_d_GW, H and O. VASP's warning from BRMIX comes once, as a charged cell's run starts from neutral atoms' densities, and is harmless there. Where mixing didn't settle, a run went on by direct minimisation, and any error from FEXCP is that first try's.", "known_errors": "Against measurements, this study's HSE06 values (r²SCAN's at metals) were off on average by 0.32 eV (28.4%) in 55 shifts of atoms at interfaces or defects (with the right sign in 50 of the 51 of 0.3 eV or more), 0.33 eV (12.1%) in 16 shifts between layers (with the right sign in 16 of the 16 of 0.3 eV or more) and 0.42 eV (42% of a typical shift of 1 eV) in 38 lines counted from another element's or from a metal's Fermi level. Our marks are 25% with nine right signs in ten for each of the first two groups, and 0.5 eV for the third. By those, the first misses. Without GeO₂'s values, whose miss led us to change Ge's PAW file, the first group was 0.29 eV (26.6%) off, and the first misses. 49 more measured values have no calculated one. A measured peak's assignment to a bonding is itself often inferred, and some were measured on another shell, as Ga's and Ge's 3d. Of the shifts in the first two groups, Ge's 5 were 0.70 eV (39%) off, too small; O's 12 were 0.50 eV (32.1%) off. As a test of the frozen core, HSE06's shifts between gas molecules were set against all-electron ΔSCF in PySCF: Ge 2p was, on average over 4 shifts, 0.04 eV (1%) too large; O 1s was, on average over 15 shifts, 0.02 eV (1%) off. In r²SCAN, a cell of twice the area moved six shifts in three clean stacks by up to 0.04 eV (4% of a shift of 1 eV), and a 4 × 4 mesh of k-points by up to 0.01. A shift between two layers includes this model's interface dipole. Its error can only be judged from the band offsets, which have the functional's own error too. In our DFT code's HSE06 its barrier for holes from Ge into amorphous GeO₂, as a mean over its interfaces, is 0.71 eV (18%) under the median of 3 laboratories' measurements, which span 0.9 eV. Over this study's defects the size checks average 0.02, 0.03 and 0.07 eV at charges 0, ±1 and ±2 (about 9, 3 and 6% of the initial-state changes), though far-reaching forms have none. At ±3 and ±4, where few have one, the correction for the defect's images averages 0.4 eV (25%). No higher charge has one, so those are the least sure. ", "conventions": "A shift is positive where the binding energy is higher, and counts from a layer's mean line in the clean stack: Ge 2p from that of the Ge and O 1s from that of the amorphous GeO₂. A mean line is that of the layer's regular inner atoms, with their mean initial state and the mean screening of up to three of them. A shift's initial-state part is that of the core's Kohn–Sham level in the ground state, and its final-state part is the rest, which comes from how the hole is screened. Each binding energy is calculated as a difference from the same line in a gas, and put on an absolute scale by the measured O 1s at 539.9 eV in H₂O (as given in Huang, J. Chem. Theory Comput., 20, 7990, 2024). A shift uses no measured value. The valence edge of Ge is its bulk's, at the layer's middle in the clean stack, in each functional's own bands, and a crystal's includes spin–orbit coupling. Its distance from this cell's last filled level is our DFT code's, with r²SCAN's for PBEsol. A measurement from the Fermi level is higher by that level's height over the edge. An IAO charge is an atom's charge in our DFT code's intrinsic atomic orbitals, in HSE06, without the hole. Atoms keep their numbers in the clean stack. A depth counts from the plane that divides two layers, which an interface's own atoms can lie on either side of. Both interfaces are Ge(001) under GeO₂. Added atoms follow the last. A change is an atom's binding energy with the defect, less its own in the clean stack. Places in Å count from the defect's centre, with z across the layers. A size check is what a cell of twice the area, relaxed again, would add to a line's initial-state part, going by the potential at that atom in our DFT code's HSE06. The values don't include it.", "mean_lines_of_the_clean_stack": [{"line": "Ge 2p", "layer": "Ge", "inner_atoms": 67, "of_which_a_hole_counts_in_the_mean": 1, "shift_eV": "the zero", "Ge 2p binding energy from the valence edge of Ge, less that of gaseous GeH₄ from the vacuum, eV": {"HSE06": -7.54, "r²SCAN": -7.46, "PBEsol": -7.23}, "standard_deviation_of_their_initial_state_shifts_in_PBEsol_eV": 0.06, "slope_of_the_layer's_initial_state_shifts_along_z_in_PBEsol_eV_per_nm": 0.01, "part of the line that is screening by the other layers, in the continuum model, eV": 0.02}, {"line": "Ge 2p", "layer": "amorphous GeO₂", "inner_atoms": 12, "of_which_a_hole_counts_in_the_mean": 3, "shift_eV": {"HSE06": 2.24, "r²SCAN": 2.2, "PBEsol": 2.02}, "Ge 2p binding energy from the valence edge of Ge, less that of gaseous GeH₄ from the vacuum, eV": {"HSE06": -5.3, "r²SCAN": -5.26, "PBEsol": -5.21}, "standard_deviation_of_their_initial_state_shifts_in_PBEsol_eV": 0.08, "slope_of_the_layer's_initial_state_shifts_along_z_in_PBEsol_eV_per_nm": 0.16, "part of the line that is screening by the other layers, in the continuum model, eV": -0.23}, {"line": "O 1s", "layer": "amorphous GeO₂", "inner_atoms": 23, "of_which_a_hole_counts_in_the_mean": 3, "shift_eV": "the zero", "O 1s binding energy from the valence edge of Ge, eV": {"HSE06": 531.27, "r²SCAN": 531.46, "PBEsol": 531.68}, "standard_deviation_of_their_initial_state_shifts_in_PBEsol_eV": 0.1, "slope_of_the_layer's_initial_state_shifts_along_z_in_PBEsol_eV_per_nm": 0.16, "part of the line that is screening by the other layers, in the continuum model, eV": -0.22}], "the_same_atoms_in_the_clean_stack": [{"atom": "Ge99", "place": "1.1 Å into the amorphous GeO₂ from interface 1", "bonds_angstrom": {"H100": 1.524, "O133": 1.765, "O165": 1.767, "Ge96": 2.446}, "iao_charge": 0.96, "Ge 2p shift, eV": {"HSE06": 0.85, "r²SCAN": 0.86, "PBEsol": 0.75}, "parts_of_PBEsol's_shift_eV": {"initial_state": -0.26, "final_state": 1.01}}, {"atom": "O138", "place": "1.0 Å into the Ge from interface 1", "bonds_angstrom": {"Ge126": 1.749, "Ge94": 1.752}, "bond_angles_degrees": [133], "iao_charge": -0.81, "O 1s shift, eV": {"HSE06": -1.23, "r²SCAN": -1.19, "PBEsol": -1.16}, "parts_of_PBEsol's_shift_eV": {"initial_state": -0.21, "final_state": -0.95}}, {"atom": "Ge96", "place": "0.6 Å into the Ge from interface 1", "bonds_angstrom": {"O172": 1.803, "Ge1": 2.429, "Ge99": 2.446, "Ge125": 2.472}, "iao_charge": 0.47, "Ge 2p shift, eV": {"HSE06": 0.49, "r²SCAN": 0.47, "PBEsol": 0.42}, "parts_of_PBEsol's_shift_eV": {"initial_state": 0.04, "final_state": 0.38}}], "with_the_defect": [{"charge": "+1", "net_spin_moment_mu_B": 0, "Fermi levels at which our DFT code's HSE06 has it lowest of the charges that stayed at the defect, in eV over the valence edge of Ge where that layer comes nearest, in a gap of 0.67 eV": [0.0, 0.5], "place": "0.2 Å into the amorphous GeO₂ from interface 1", "new_bonds_angstrom": {"Ge99–O138": 1.94}, "atoms_with_a_hole": [{"atom": "Ge99", "which": "0.0 Å from the defect's centre", "place": "0.2 Å into the amorphous GeO₂ from interface 1", "bonds_angstrom": {"O133": 1.722, "O165": 1.762, "O138": 1.945, "Ge96": 2.444}, "iao_charge": 1.19, "Ge 2p shift, eV": {"HSE06": 1.93, "r²SCAN": 1.84, "PBEsol": 1.61}, "parts_of_PBEsol's_shift_eV": {"initial_state": 0.66, "final_state": 0.95}, "change_eV": {"HSE06": 1.08, "r²SCAN": 0.98, "PBEsol": 0.86}, "parts_of_PBEsol's_change_eV": {"initial_state": 0.93, "final_state": -0.07}, "size_check_eV": 0.0}, {"atom": "O138", "which": "1.9 Å from the defect's centre", "place": "1.0 Å into the Ge from interface 1", "bonds_angstrom": {"Ge94": 1.854, "Ge126": 1.906, "Ge99": 1.945}, "bond_angles_degrees": [90, 129, 141], "iao_charge": -0.78, "O 1s shift, eV": {"HSE06": 0.33, "r²SCAN": 0.3, "PBEsol": 0.21}, "parts_of_PBEsol's_shift_eV": {"initial_state": 1.34, "final_state": -1.13}, "change_eV": {"HSE06": 1.56, "r²SCAN": 1.49, "PBEsol": 1.37}, "parts_of_PBEsol's_change_eV": {"initial_state": 1.54, "final_state": -0.17}, "size_check_eV": 0.02}, {"atom": "Ge96", "which": "2.4 Å from the defect's centre", "place": "0.8 Å into the Ge from interface 1", "bonds_angstrom": {"O172": 1.777, "Ge1": 2.43, "Ge99": 2.444, "Ge125": 2.444}, "iao_charge": 0.49, "Ge 2p shift, eV": {"HSE06": 1.12, "r²SCAN": 1.05, "PBEsol": 0.93}, "parts_of_PBEsol's_shift_eV": {"initial_state": 0.57, "final_state": 0.36}, "change_eV": {"HSE06": 0.63, "r²SCAN": 0.57, "PBEsol": 0.51}, "parts_of_PBEsol's_change_eV": {"initial_state": 0.53, "final_state": -0.02}, "size_check_eV": -0.01}], "near_atoms_angstrom": {"Ge99": [0.0, 0.0, 0.0], "O133": [-1.15, -0.87, 0.94], "O165": [1.67, 0.0, 0.56], "O138": [0.65, -1.32, -1.27], "Ge96": [-1.23, 1.82, -1.07], "Ge126": [2.44, -0.94, -0.74], "Ge130": [-1.0, -1.94, 2.32], "O135": [-1.99, 1.35, 2.5], "O172": [-2.09, 2.82, 0.12], "O140": [0.63, -2.01, 2.87], "Ge94": [0.04, -2.41, -2.64], "Ge125": [-2.73, 0.34, -2.32], "O152": [3.04, -2.49, -0.24], "Ge1": [0.26, 3.16, -2.43], "O184": [-1.05, -3.51, -1.81], "O166": [2.42, -0.02, 3.32], "O158": [-1.46, -3.48, 1.67]}, "PBEsol's initial-state changes of the near atoms' lines, with no hole, eV": {"Ge99 2p": 0.93, "O133 1s": 0.81, "O165 1s": 0.65, "O138 1s": 1.54, "Ge96 2p": 0.53, "Ge126 2p": 0.78, "Ge130 2p": 0.4, "O135 1s": 0.23, "O172 1s": 0.39, "O140 1s": 0.24, "Ge94 2p": 0.65, "Ge125 2p": 0.28, "O152 1s": 0.54, "Ge1 2p": 0.32, "O184 1s": 0.44, "O166 1s": 0.06, "O158 1s": 0.28}}, {"charge": "−1", "net_spin_moment_mu_B": 0, "Fermi levels at which our DFT code's HSE06 has it lowest of the charges that stayed at the defect, in eV over the valence edge of Ge where that layer comes nearest, in a gap of 0.67 eV": [0.5, 0.67], "place": "1.5 Å into the amorphous GeO₂ from interface 1", "atoms_with_a_hole": [{"atom": "Ge99", "which": "0.0 Å from the defect's centre", "place": "1.5 Å into the amorphous GeO₂ from interface 1", "bonds_angstrom": {"O165": 1.83, "O133": 1.854, "Ge96": 2.64}, "bond_angles_degrees": [81, 96, 104], "iao_charge": 0.65, "Ge 2p shift, eV": {"HSE06": -0.61, "r²SCAN": -0.56, "PBEsol": -0.49}, "parts_of_PBEsol's_shift_eV": {"initial_state": -1.33, "final_state": 0.84}, "change_eV": {"HSE06": -1.47, "r²SCAN": -1.42, "PBEsol": -1.24}, "parts_of_PBEsol's_change_eV": {"initial_state": -1.07, "final_state": -0.17}, "size_check_eV": -0.01}, {"atom": "O138", "which": "3.6 Å from the defect's centre", "place": "1.0 Å into the Ge from interface 1", "bonds_angstrom": {"Ge94": 1.748, "Ge126": 1.75}, "bond_angles_degrees": [132], "iao_charge": -0.81, "O 1s shift, eV": {"HSE06": -1.58, "r²SCAN": -1.51, "PBEsol": -1.44}, "parts_of_PBEsol's_shift_eV": {"initial_state": -0.46, "final_state": -0.98}, "change_eV": {"HSE06": -0.36, "r²SCAN": -0.33, "PBEsol": -0.27}, "parts_of_PBEsol's_change_eV": {"initial_state": -0.25, "final_state": -0.02}, "size_check_eV": -0.01}, {"atom": "Ge96", "which": "2.6 Å from the defect's centre", "place": "0.5 Å into the Ge from interface 1", "bonds_angstrom": {"O172": 1.834, "Ge1": 2.463, "Ge125": 2.512, "Ge99": 2.64}, "iao_charge": 0.44, "Ge 2p shift, eV": {"HSE06": -0.46, "r²SCAN": -0.42, "PBEsol": -0.36}, "parts_of_PBEsol's_shift_eV": {"initial_state": -0.69, "final_state": 0.33}, "change_eV": {"HSE06": -0.95, "r²SCAN": -0.89, "PBEsol": -0.78}, "parts_of_PBEsol's_change_eV": {"initial_state": -0.73, "final_state": -0.05}, "size_check_eV": -0.03}], "near_atoms_angstrom": {"Ge99": [0.0, 0.0, 0.0], "O165": [1.49, -0.66, -0.84], "O133": [-1.06, -1.49, -0.27], "Ge96": [-1.49, 0.92, -1.98], "O166": [2.13, -0.98, 2.02], "Ge130": [-1.29, -2.66, 0.95], "O135": [-3.11, 0.29, 0.82], "Ge126": [1.72, -1.85, -2.07], "O154": [2.22, 2.25, 1.07], "O140": [0.19, -3.0, 1.8], "O138": [0.19, -2.6, -2.49], "O172": [-2.74, 2.09, -1.33], "O180": [-2.29, -1.96, 2.24], "Ge108": [1.13, -2.06, 2.94], "O185": [-0.16, 3.4, 1.71], "Ge115": [-2.93, -0.36, 2.41], "O181": [0.59, 3.72, -0.91]}, "PBEsol's initial-state changes of the near atoms' lines, with no hole, eV": {"Ge99 2p": -1.07, "O165 1s": -0.64, "O133 1s": -0.69, "Ge96 2p": -0.73, "O166 1s": -0.1, "Ge130 2p": -0.4, "O135 1s": -0.28, "Ge126 2p": -0.36, "O154 1s": -0.16, "O140 1s": -0.26, "O138 1s": -0.25, "O172 1s": -0.42, "O180 1s": -0.32, "Ge108 2p": -0.18, "O185 1s": -0.2, "Ge115 2p": -0.27, "O181 1s": -0.21}}], "agreement_of_the_functionals_on_the_changes": {"margin": 0.1, "all methods": {"on_each_atom's_sign": {"agree": 6, "disagree": 0}, "on_each_pair's_order": {"agree": 15, "disagree": 0}}, "r²SCAN against HSE06": {"on_each_atom's_sign": {"agree": 6, "disagree": 0}, "on_each_pair's_order": {"agree": 15, "disagree": 0}, "mean_difference": -0.015, "mean_absolute_difference_as_percent_of_the_mean_size": 6.1, "mean_absolute_difference_in_changes_between_atoms_as_percent_of_their_mean_size": 5.6}, "PBEsol against HSE06": {"on_each_atom's_sign": {"agree": 6, "disagree": 0}, "on_each_pair's_order": {"agree": 15, "disagree": 0}, "mean_difference": -0.00667, "mean_absolute_difference_as_percent_of_the_mean_size": 16.9, "mean_absolute_difference_in_changes_between_atoms_as_percent_of_their_mean_size": 15.9}}, "median minutes for one hole on 32 CPUs, with each functional starting from the last one's orbitals": {"PBEsol": 7.5, "r²SCAN": 7.7, "HSE06": 55.0}, "run_times": ["single points of the ground state in VASP, in PBEsol, then r²SCAN, then HSE06, 3 runs (191 to 192 atoms): 5,342 to 7,122 s each on 32 vCPUs (AMD EPYC).", "single points with a core hole in VASP, in PBEsol, then r²SCAN, then HSE06, 16 runs (191 to 192 atoms): 2,887 to 6,499 s each on 32 vCPUs (AMD EPYC, Intel Xeon)."]}